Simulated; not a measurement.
{"formula": "Cs3Sc2NpTe6", "space_group": "C2/m", "property": "effective masses", "method": {"name": "r²SCAN+rVV10 without spin–orbit coupling or phonons, as the bare bands' conductivity masses, averaged over each edge's carriers at 300 K", "program": "The DFT code and BoltzTraP2 26.3.1", "known_error": "We have no test on magnets or on f bands, whose masses depend strongly on the functional."}, "notes": ["A carrier's mass is the harmonic mean over directions.", "The distance to the next band is the least at one k-point, among the states within 0.1 eV of the edge.", "The masses are averaged over magnetic domains.", "The moments are held in their order, which a real crystal may have lost at 300 K. Another order, even of nearly the same energy, can halve or double a heavy mass.", "In reality an actinide's 5f bands are much changed by spin–orbit coupling and by correlation, which are left out, so the figures for any edge that is made of them are only a rough guide.", "The remaining notes are on the crystal's structure and ground state.", "A partly filled 5f shell has several states in r²SCAN, and a calculation can end in one that is up to 0.1 eV per atom above the lowest, with another gap and another ranking of the magnetic orders.", "The ground state's moments on neptunium are the spins alone, without the orbital moments that spin–orbit coupling brings. The real moments on neptunium, and their order, may be quite different, or they may vanish.", "The ground state's band edges weren't searched for again with spin–orbit coupling, so its gap with that may be too wide. The ground state's two gaps alone don't show whether spin–orbit coupling has inverted the bands.", "With moments on an open 5f shell, the gap in r²SCAN+rVV10 was typically one to two thirds of HSE06's in our tests, both without spin–orbit coupling, which may narrow them.", "With spin–orbit coupling a gap in r²SCAN+rVV10 is usually too narrow, unless the bands are inverted, so it needn't be nearer the real one than the gap without.", "r²SCAN+rVV10 can choose the wrong magnetic order, or give one to a crystal that really has none."], "caution": "Some of these results are doubtful; see the notes after them.", "values": {"electron_mass_mₑ": 0.66, "electron_masses_by_direction_mₑ": {"at 6° from c": 0.84, "across that direction": 0.59}, "electron_density_of_states_mass_mₑ": 1.1, "effective_density_of_conduction_states_at_300_K_per_cm3": 2.9e+19, "distance_to_the_next_conduction_band_of_its_spin_eV": 0.03, "hole_mass_mₑ": 1.3, "hole_masses_by_direction_mₑ": {"along b": 0.77, "along a": 1.2, "normal to the ab plane": 8.5}, "hole_density_of_states_mass_mₑ": 1.4, "effective_density_of_valence_states_at_300_K_per_cm3": 3.9e+19, "distance_to_the_next_valence_band_of_its_spin_eV": 0.14}, "structure": {"cell": {"a": 7.654, "b": 13.271, "c": 9.184, "beta": 106.22}, "sites": [["Cs", "2a", 0, 0, 0], ["Cs", "4g", 0, 0.3396, 0], ["Sc", "4h", 0, 0.1674, 0.5], ["Np", "2d", 0, 0.5, 0.5], ["Te", "4i", 0.2104, 0, 0.6843], ["Te", "8j", 0.2377, 0.3244, 0.6871]], "relaxed_in": "r²SCAN+rVV10", "starting_structure": "a calculated one from the Alexandria database"}, "ground_state": {"method": "r²SCAN+rVV10", "program": "dft", "energy_above_hull_meV_per_atom": 0, "magnetic_order": "antiferromagnetic"}, "notes_on_the_results": {"notes": ["The gap of these bands, 0.90 eV, is well under HSE06's, 1.56, so their edges may be other states than the real ones, or have other shapes.", "The magnetic cell is twice as large as the crystal's primitive cell. That folds the bands, so the next band can be the same one, brought from another wavevector.", "The remaining notes are on the crystal's structure and ground state.", "In its magnetic order, a distortion strains the crystal by up to 0.2%, which is averaged out in the structure that is given."]}, "run_times": {"this_property": ["r²SCAN+rVV10 single point with band energies, 6 runs (24 atoms, 60 k-points, spin-polarised): from 32 min (bands at 14 k-points) to 61 min (bands at 264 k-points) on 16 vCPUs (Intel Xeon), summing to 4.7 h.", "BoltzTraP2, band interpolation and Boltzmann transport (24 atoms, 18 bands, 536 irreducible k-points): 24 s on 4 vCPUs (AMD EPYC).", "Together these used 75 vCPU-hours."]}}